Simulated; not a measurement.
{"formula": "Mg(NO3)2", "space_group": "Pa-3", "property": "effective masses", "method": {"name": "r²SCAN without spin–orbit coupling or phonons, as the bare bands' conductivity masses, averaged over each edge's carriers at 300 K", "program": "The DFT code and BoltzTraP2 26.3.1"}, "notes": ["The distance to the next band is the least at one k-point, among the states within 0.1 eV of the edge.", "Values are capped at 50 mₑ. A heavier mass is only rough, and the interpolation's noise can make it far too light.", "The remaining notes are on the crystal's structure and ground state.", "The gap in r²SCAN is typically 20 to 30% too narrow, by our tests."], "caution": "Some of these results are doubtful; see the notes after them.", "values": {"electron_mass_mₑ": 31, "electron_density_of_states_mass_mₑ": 41, "effective_density_of_conduction_states_at_300_K_per_cm3": 6.6e+21, "conduction_bottom_at": "X", "distance_to_the_next_conduction_band_eV": 0.0, "hole_mass_mₑ": 45, "hole_density_of_states_mass_mₑ": "over 50", "valence_top_at": "X", "distance_to_the_next_valence_band_eV": 0.0}, "structure": {"cell": {"a": 7.552}, "sites": [["Mg", "4a", 0, 0, 0], ["N", "8c", 0.3227, 0.3227, 0.3227], ["O", "24d", 0.0617, 0.705, 0.3243]], "relaxed_in": "r²SCAN", "starting_structure": "a calculated one from the Materials Project"}, "ground_state": {"method": "r²SCAN", "program": "dft", "energy_above_hull_meV_per_atom": 0, "magnetic_order": "none"}, "notes_on_the_results": {"notes": ["Two bands meet at the conduction bottom.", "Holes, whose edge lies at X: 44.6 mₑ in all directions. Their density-of-states mass, with all bands and valleys, is 52 mₑ. Two bands meet at the edge.", "The remaining notes are on the crystal's structure and ground state.", "An estimate puts this formula's other structure higher. It rests on a stored DFT result in the DFT code's r²SCAN+rVV10, shifted by a fit to the scale of the DFT code's r²SCAN. Only the shift depends on a structure that a learned potential relaxed."], "on_the_method": {"known_error": "We have no test on bands as narrow as its electrons' and holes', whose masses depend strongly on the functional, and whose real carriers often hop as small polarons."}}, "run_times": {"this_property": ["r²SCAN single point with band energies, 5 runs (36 atoms, 3×3×3 k-mesh): from 7 s (bands at 15 k-points) to 37 s (bands at 320 k-points) on 16 vCPUs (AMD EPYC), summing to 1.9 min.", "r²SCAN single point with band energies (36 atoms, 3×3×3 k-mesh, bands at 2 k-points): 9 s on 4 vCPUs (AMD EPYC).", "BoltzTraP2, band interpolation and Boltzmann transport (36 atoms, 16 bands, 216 irreducible k-points): 5 s on 4 vCPUs (Intel Xeon).", "Together these used 31 vCPU-minutes."]}}